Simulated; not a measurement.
{"formula": "YRhPdSn", "space_group": "F-43m", "property": "optical response and colour of a metal", "method": {"name": "r²SCAN", "program": "dft", "known_error": "In our tests on 21 metals, its reflectance near 633 nm missed the measured one by 4 percentage points in the median, but by 19 to 28 in copper, TiN and AuAl₂, and in an earlier test by 38 in VN."}, "notes": ["The spectrum is that of independent particles, without local fields or spin–orbit coupling. The free electrons' damping isn't calculated, but taken as 0.1 eV. The transitions between bands are smeared by 0.1 eV, and their lifetimes, which would smooth peaks and dips, are left out.", "A reflectance is a flat surface's at normal incidence, and the colour is that of its mirror reflection in daylight. They and ε are means over polarisations. The film is free-standing and has that mean ε, and the sunlight is AM1.5G. The sphere is far smaller than the wavelength, and a value for a range is a mean over photon energy. The dip is the lowest clear local minimum from 390 to 750 nm, and its place is only rough.", "The lowest plasmon is taken as the first energy at which ε₁ rises through zero with an ε₂ under 2, or under 5 if that zero is sharp. The strongest peak of energy loss can lie far higher. Over 8 eV ε₁ often grazes zero, so the plasmon can be many eV wide, and another zero could have counted. Its energy hasn't been tested against measurement."], "values": {"unscreened_plasma_energy_of_free_electrons_eV": 5.06, "lowest_plasmon_eV": 13.56, "interband_onset_eV": null, "reflectance_percent": {"450 nm": 42, "550 nm": 41, "633 nm": 48, "650 nm": 50}, "permittivity_at_633_nm": {"ε1": -1.9, "ε2": 11}, "dip_in_reflectance": {"wavelength_nm": 400, "reflectance_percent": 33}, "interband_ε2": {"0.5 eV": 39, "0.75 eV": 20, "1 eV": 20, "1.25 eV": 12, "1.5 eV": 18, "2 eV": 11, "3 eV": 8.5, "5 eV": 11}, "plasmonic_quality_−ε1/ε2_at_633_nm": 0.17, "colour_CIELAB": {"L*": 71, "a*": 6, "b*": 1, "C*": 6}, "sunlight_absorbed_by_an_opaque_piece_percent": 46, "daylight_through_a_10_nm_film_percent": 39, "absorption_of_a_small_sphere_in_water_um2_per_um3": {"400 to 700 nm": 21, "700 to 1350 nm": 7.6}, "mean_interband_ε2_from_800_to_2500_nm": 19}, "structure": {"cell": {"a": 6.682}, "sites": [["Y", "4a", 0, 0, 0], ["Rh", "4c", 0.25, 0.25, 0.25], ["Pd", "4d", 0.75, 0.75, 0.75], ["Sn", "4b", 0.5, 0.5, 0.5]], "relaxed_in": "r²SCAN", "starting_structure": "a calculated one from the Alexandria database"}, "ground_state": {"method": "r²SCAN", "program": "dft", "energy_above_hull_meV_per_atom": 70, "magnetic_order": "none"}, "notes_on_the_results": {"notes": ["The mean ε₁ first rises through zero at 1.47 eV, but with an ε₂ of 18 that is too damped to count as a plasmon. The lowest zero that is sharp, or has little loss, is the plasmon at 13.56 eV.", "Up to 8 eV, the mean ε₂ of the transitions between bands has local peaks of 20 at 1.6 eV and 12 at 5.2 eV. It is already over 1 at 0.3 eV, the lowest energy that is looked at, so no onset is given. A clear window, in which it stays under 1 just above the plasmon, is looked for only where the plasmon lies under 5 eV.", "Between 0.5 and 5 eV, a small sphere of it in water absorbs with its most prominent peak at 3.00 eV, where its cross-section for each volume is 31 μm² per μm³ and ε is 0.51 + 8.5i. By 5 eV that cross-section has risen further, to 37. The sphere's plasmon needs ε₁ near −3.5 and a small ε₂."]}, "run_times": {"this_property": ["r²SCAN single point with independent-particle optics (4 atoms, 9×9×9 k-mesh, 69 bands, k·p interpolation between the k-points): 29 s on 4 vCPUs (AMD EPYC)."]}}